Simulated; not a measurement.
{"formula": "AlSb", "crystal": "AlSb", "space_group": "F-43m", "property": "how much a point defect lowers the lattice thermal conductivity", "of": {"defect": "As on Al's site", "site": "4a (0, 0, 0)", "charge": 0, "unpaired_electrons": 0, "guest's_distance_from_that_site_in_r²SCAN_Å": 0.02, "masses_amu": {"As": 74.9, "Al": 27.0}, "1e20_per_cm3_as_percent_of_the_atoms": 0.3}, "series": ["Defects on Al's site in AlSb, at a charge of 0, as scatterers of heat", "As on Al's site in AlSb, at each charge, as a scatterer of heat", "As on Al's site in different crystals, at a charge of 0, as a scatterer of heat"], "method": {"programs": "VASP 6.6.1 for the forces, phono3py 4.13 for three-phonon scattering and the Boltzmann equation, FourPhonon 1.3 for four-phonon scattering, and our own scripts for the sum over the three lowest branches, isotope scattering (by Tamura's formula), relaxations, force constants and T-matrix", "steps": ["The defect's spin and starting structure were taken from a separate search of ours in VASP, among several structures. By that search's energies in r²SCAN+rVV10, set against HSE06's band edges, this is its stable charge for Fermi levels from 0.69 to 1.76 eV above the valence-band top, in a gap of 1.76 eV.", "It was relaxed in r²SCAN in supercells of 64 and 216 sites, and from r²SCAN's structure in HSE06 and in PBEsol in 64, each at that method's own lattice constants. Since one k-point can distort a defect in the small supercell, r²SCAN relaxed it there with 4 symmetric ones, and the force that one alone then leaves was taken out of the other two methods' relaxations. Its distances and stretching constants are given for the large supercell in r²SCAN, and for the small one in the other two.", "In each of those, force constants were calculated for the guest and its first neighbours, and for any far-moved or spin-bearing atoms and their neighbours, by moves of ±0.02 Å, with symmetry used for equivalent atoms. In r²SCAN's small supercell that was done for the nearest 17 atoms, out to about the second neighbours, and every method takes the outer ones' part from there. HSE06 and PBEsol take the change from the small supercell to the large one from r²SCAN. Further out, to about 12 Å, the change in the force constants comes from the defect's strain and the pure crystal's third-order constants.", "Each phonon's rate of scattering is the T-matrix's, which holds to all orders for one defect in an endless crystal (after Mingo and others, 2010). It's averaged over the defect's orientations, multiplied by the concentration, and added to the phonon's other rates. A rate that is given for a frequency is a weighted mean over the phonons within about 12% of it, each scaled to it as the fourth power (or within about 20% and as the square, for the pure crystal's). So near a sharp resonance it can be far from the rate at that very frequency. Mass and bonds interfere, so their separate parts don't add up to the whole. A resonance here is a frequency at which one scattering channel's phase shift rises through an odd multiple of π/2, where that channel scatters as strongly as it can. It may be sharp or very broad, and is counted only if the shift goes on by at least 0.1π before it falls back. The shifts are found with the crystal's spectrum smoothed over about 0.2% of its highest frequency, so a resonance that needs a sharper feature of that spectrum, such as a flat band's edge, isn't counted. In 200 tests on coarser grids of frequencies and wavevectors, 96% gave the same result within 3%. In the others the lowest resonance moved by up to 60%, or was found on only one grid.", "The pure crystal was relaxed in each method, at 0 K and with no thermal expansion. HSE06's was relaxed in r²SCAN with the hybrid's change in the forces and stress added, as found in a supercell of 64 atoms.", "Its harmonic force constants come from moving each atom by ±0.02 Å, in r²SCAN in a supercell of 216 atoms. HSE06's and PBEsol's are those, plus the method's own difference from r²SCAN in 64 atoms. Each supercell has one k-point, away from Γ, and a cutoff of 420 eV. The dipoles' long-range part has VASP's Born charges in PBEsol, and the electronic permittivity in r²SCAN from our DFT code. It's multiplied by 1.05 in HSE06 and 0.91 in PBEsol, as fitted to their distant force constants.", "Its third- and fourth-order constants were fitted to the forces in small, randomly shaken supercells, in r²SCAN and in PBEsol. HSE06 has no fit of its own. It takes r²SCAN's, with the third order multiplied by 1.04, the ratio of the two methods' cubic forces in one shaken supercell.", "The conductivity is the lattice's alone, with three-phonon, four-phonon and natural isotope scattering, and is a mean over directions unless one is named. Relaxation times were summed over a mesh of 29,791 wavevectors, except in the three lowest branches, which our own script summed over 6,000 distinct ones that crowd towards Γ. There the three- and four-phonon rates are interpolated, with the three-phonon ones near Γ calculated on meshes two and four times as fine. For longer waves than were calculated, both are taken to fall as the square of the frequency. What the full solution of the Boltzmann equation adds to the relaxation times' result was taken from a mesh of 9,261 wavevectors, and the tunnelling between branches was added."], "known_error": "This method missed our pass mark against measurements at 300 K. For 11 impurities that give few free carriers, r²SCAN's added thermal resistivity is typically off by a factor of 1.6, either way, where the mark was 1.5. The worst three are off by 2.5 to 3, and the conductivity itself typically by 22%. Of 21 pairs of their samples that differ clearly, 15 are in the right order. A twelfth impurity gave no result. The change in the force constants is cut off beyond the nearest atoms, in every method alike. Against r²SCAN's own forces for a frozen sound wave, on ten dopants, that put the bonds' part of the scattering off by about 10% in the middle of the acoustic band, and by a typical factor of 1.5 (2.7 at worst) at the lowest frequencies tested, either way. Against published calculations of 12 defects, r²SCAN's added resistivity is within 40% for nine. For three shallow dopants it's about two to four times smaller than theirs, which we haven't explained."}, "results": {"r²SCAN": {"mean_conductivity_at_300_K_W_per_m_K": {"pure": 62.6, "1e17 per cm³": 62.3, "1e18 per cm³": 59.9, "1e19 per cm³": 46.6, "1e20 per cm³": 21.0, "1e21 per cm³": 6.16}, "defects_per_cm3_that_lower_it_by": {"a tenth": 2.6e+18, "half": 3.9e+19}, "with_1e20_defects_per_cm3": {"fall_at_300_K_percent": 66, "added_thermal_resistivity_at_300_K_m_K_per_kW": 32, "conductivity_at_300_K_with_part_of_the_scattering_W_per_m_K": {"the change of mass alone": 46.5, "the change of the bonds alone": 22.2}, "other_conductivities_W_per_m_K": {"at 200 K": {"pure": 104, "with_defects": 27.1}, "at 400 K": {"pure": 42.9, "with_defects": 17.3}, "at 600 K": {"pure": 25.1, "with_defects": 12.6}, "with boundaries that limit free paths to 20 nm, at 300 K": {"pure": 6.33, "with_defects": 4.4}, "with boundaries that limit free paths to 100 nm, at 300 K": {"pure": 17.9, "with_defects": 8.69}, "with boundaries that limit free paths to 1000 nm, at 300 K": {"pure": 42.6, "with_defects": 14.3}}, "below_which_half_of_the_heat_is_carried_by_relaxation_times_at_300_K": {"frequency_THz": {"pure": 1.9}, "free_path_nm": {"pure": 350}}, "mean_scattering_rates_of_phonons_at_300_K_per_ns": {"0.5 THz": {"by_the_defects": 0.32, "by_their_mass_alone": 0.011, "by_their_bonds_alone": 0.31, "in_the_pure_crystal": 1.5}, "1 THz": {"by_the_defects": 9.6, "by_their_mass_alone": 0.26, "by_their_bonds_alone": 8.8, "in_the_pure_crystal": 2.8}, "1.5 THz": {"by_the_defects": 170, "by_their_mass_alone": 3.9, "by_their_bonds_alone": 150, "in_the_pure_crystal": 8.6}, "2 THz": {"by_the_defects": 74, "by_their_mass_alone": 13, "by_their_bonds_alone": 67, "in_the_pure_crystal": 19}, "3 THz": {"by_the_defects": 45, "by_their_mass_alone": 7.5, "by_their_bonds_alone": 43, "in_the_pure_crystal": 14}}}, "lowest_resonance": "none up to 3.7 THz, below which over 90% of the pure crystal's heat is carried", "the_guest's_neighbours": [{"to": "1 Sb", "distance_Å": 2.78, "stretching_constant_eV_per_Å2": 3.8}, {"to": "3 Sb", "distance_Å": 2.8, "stretching_constant_eV_per_Å2": 3.3}], "Al's_neighbours_in_the_pure_crystal": [{"to": "4 Sb", "distance_Å": 2.68, "stretching_constant_eV_per_Å2": 5.0}], "principal_stiffnesses_against_moving_that_atom_alone_eV_per_Å2": {"As": [6.8, 6.9, 7.2], "Al in the pure crystal": [8.2, 8.2, 8.2]}}, "PBEsol": {"mean_conductivity_at_300_K_W_per_m_K": {"pure": 40.7, "1e17 per cm³": 40.5, "1e18 per cm³": 39.1, "1e19 per cm³": 31.5, "1e20 per cm³": 17.0, "1e21 per cm³": 5.85}, "defects_per_cm3_that_lower_it_by": {"a tenth": 3e+18, "half": 5.9e+19}, "with_1e20_defects_per_cm3": {"fall_at_300_K_percent": 58, "added_thermal_resistivity_at_300_K_m_K_per_kW": 34, "conductivity_at_300_K_with_part_of_the_scattering_W_per_m_K": {"the change of mass alone": 33.6, "the change of the bonds alone": 17.8}, "other_conductivities_W_per_m_K": {"at 200 K": {"pure": 68.7, "with_defects": 23.0}, "at 400 K": {"pure": 28.0, "with_defects": 13.5}, "at 600 K": {"pure": 16.6, "with_defects": 9.56}, "with boundaries that limit free paths to 20 nm, at 300 K": {"pure": 5.02, "with_defects": 3.68}, "with boundaries that limit free paths to 100 nm, at 300 K": {"pure": 12.2, "with_defects": 6.9}, "with boundaries that limit free paths to 1000 nm, at 300 K": {"pure": 25.9, "with_defects": 11.2}}, "below_which_half_of_the_heat_is_carried_by_relaxation_times_at_300_K": {"frequency_THz": {"pure": 1.3}, "free_path_nm": {"pure": 400}}, "mean_scattering_rates_of_phonons_at_300_K_per_ns": {"0.5 THz": {"by_the_defects": 0.4, "by_their_mass_alone": 0.014, "by_their_bonds_alone": 0.38, "in_the_pure_crystal": 1.7}, "1 THz": {"by_the_defects": 15, "by_their_mass_alone": 0.37, "by_their_bonds_alone": 14, "in_the_pure_crystal": 3.1}, "1.5 THz": {"by_the_defects": 120, "by_their_mass_alone": 7.4, "by_their_bonds_alone": 110, "in_the_pure_crystal": 17}, "2 THz": {"by_the_defects": 46, "by_their_mass_alone": 9.9, "by_their_bonds_alone": 41, "in_the_pure_crystal": 35}, "3 THz": {"by_the_defects": 16, "by_their_mass_alone": 2.5, "by_their_bonds_alone": 14, "in_the_pure_crystal": 35}}}, "lowest_resonance": "none up to 3.3 THz, below which over 90% of the pure crystal's heat is carried", "the_guest's_neighbours": [{"to": "4 Sb", "distance_Å": 2.78, "stretching_constant_eV_per_Å2": 3.8}], "Al's_neighbours_in_the_pure_crystal": [{"to": "4 Sb", "distance_Å": 2.67, "stretching_constant_eV_per_Å2": 5.0}], "principal_stiffnesses_against_moving_that_atom_alone_eV_per_Å2": {"As": [7.0, 7.0, 7.3], "Al in the pure crystal": [7.9, 7.9, 7.9]}}}, "structure": {"host": {"cell_in_Å": {"r²SCAN": {"a": 6.184}, "PBEsol": {"a": 6.169}}, "sites_in_r²SCAN": [["Al", "4a", 0.0, 0.0, 0.0], ["Sb", "4c", 0.25, 0.25, 0.25]], "starting_structure": "a measured one from the Crystallography Open Database"}, "the_guest's_place_in_r²SCAN_as_fractions_of_the_cell": [0.002, 0.001, 0.998], "nearby_atoms_in_r²SCAN_in_Å_from_the_guest_with_x_along_a_and_y_in_the_plane_of_a_and_b": [["As", 0.0, 0.0, 0.0], ["Sb", -1.61, -1.59, 1.61], ["Sb", 1.6, 1.6, 1.65], ["Sb", -1.65, 1.61, -1.59], ["Sb", 1.61, -1.65, -1.61], ["Al", 3.1, 3.09, 0.01], ["Al", -0.02, 3.09, -3.09], ["Al", 3.1, -0.02, -3.1], ["Al", -3.11, -3.1, -0.01], ["Al", 0.01, -3.09, 3.11], ["Al", -3.13, -0.01, -3.1], ["Al", 3.11, -0.02, 3.12], ["Al", 3.1, -3.13, 0.01], ["Al", -0.01, -3.13, -3.11], ["Al", -3.12, 0.03, 3.12], ["Al", -0.02, 3.11, 3.13], ["Al", -3.13, 3.12, 0.03]]}, "notes": {"on all the methods": ["These values are for this defect alone, spread at random, with no clusters or precipitates. The higher concentrations may be far more than the crystal can dissolve.", "Spin–orbit coupling is left out.", "In r²SCAN, the added resistivity at 1e20 per cm³ changes by 1.1% without the finest mesh of wavevectors, by relaxation times, and by 4.4% if the second neighbours' own force constants come from the strain alone.", "In the small supercell, one k-point leaves a force of up to 0.25 eV/Å in r²SCAN on the structure that was relaxed with several. So the defect feels its periodic images strongly there, and the other methods' differences from r²SCAN are less sure.", "The pure crystal's own force constants and scattering rates were calculated once beforehand, in 218 core-hours, which the runs below leave out."], "on PBEsol": ["Left free, it lost some of the symmetry of r²SCAN's structure in the small supercell, but gained under 1 meV by that. The single k-point lacks that symmetry too and is the likely cause, so it was relaxed again with the symmetry held, and that is the structure used."]}, "run_times": ["r²SCAN relaxation in VASP, 7 runs (64 to 216 atoms): 628 to 1,891 s each on 32 vCPUs (AMD EPYC, Intel Xeon).", "r²SCAN relaxation in VASP (64 atoms): 77 s on 16 vCPUs (AMD EPYC).", "r²SCAN force constants in VASP, 2 runs (64 atoms): 613 to 2,388 s each on 16 vCPUs (AMD EPYC).", "the change in the force constants, and the supercell's stability, 5 runs: 1 to 2 s each on 4 vCPUs (AMD EPYC).", "r²SCAN force constants in VASP, 4 runs (216 atoms): 1,292 to 1,469 s each on 32 vCPUs (AMD EPYC, Intel Xeon).", "the change in the force constants, matched between the supercells, 3 runs: 1 s each on 4 vCPUs (Intel Xeon).", "the T-matrix, and the Boltzmann equation in phono3py, 3 runs: 340 to 427 s each on 16 vCPUs (AMD EPYC).", "the scattering's phase shifts, for any resonances, 3 runs: 72 to 87 s each on 16 vCPUs (AMD EPYC, Intel Xeon).", "HSE06 relaxation in VASP (64 atoms): 663 s on 16 vCPUs (AMD EPYC).", "HSE06 force constants in VASP, 2 runs (64 atoms): 1,202 to 1,899 s each on 16 vCPUs (Intel Xeon).", "PBEsol relaxation in VASP, 2 runs (64 atoms): 179 to 225 s each on 16 vCPUs (AMD EPYC, Intel Xeon).", "PBEsol force constants in VASP (64 atoms): 463 s on 16 vCPUs (Intel Xeon)."]}